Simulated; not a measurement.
{"formula": "C26H24Cl6N2O2Pt", "space_group": "P-1", "property": "effective masses", "method": {"name": "r²SCAN+rVV10 without spin–orbit coupling or phonons, as the bare bands' conductivity masses, averaged over each edge's carriers at 300 K", "program": "The DFT code and BoltzTraP2 26.3.1"}, "notes": ["A carrier's mass is the harmonic mean over directions.", "The distance to the next band is the least at one k-point, among the states within 0.1 eV of the edge.", "Spin–orbit coupling on its heavy atoms can change the masses markedly.", "Values are capped at 50 mₑ. A heavier mass is only rough, and the interpolation's noise can make it far too light.", "Coordinates of k are in the reciprocal axes of the conventional cell.", "The remaining notes are on the crystal's structure and ground state.", "In a crystal of molecules, the gap in r²SCAN+rVV10 was typically 35 to 45% narrower than by G₀W₀ in our tests."], "caution": "Some of these results are doubtful; see the notes after them.", "structure": {"cell": {"a": 7.064, "b": 9.326, "c": 10.74, "alpha": 77.29, "beta": 73.89, "gamma": 79.16}, "sites": [["N", "2i", 0.3544, 0.5149, 0.2707], ["H", "2i", 0.1087, 0.2699, 0.6836], ["H", "2i", 0.1282, 0.4781, 0.7838], ["H", "2i", 0.1414, 0.1697, 0.4829], ["H", "2i", 0.1848, 0.7326, 0.7631], ["H", "2i", 0.2487, 0.1937, 0.2371], ["H", "2i", 0.2859, 0.9655, 0.6273], ["H", "2i", 0.3919, 0.4228, 0.1062], ["H", "2i", 0.3349, 0.2608, 0.9409], ["H", "2i", 0.4153, 0.6055, 0.2071], ["H", "2i", 0.4132, 0.9853, 0.3824], ["H", "2i", 0.4273, 0.7781, 0.2778], ["H", "2i", 0.4606, 0.7967, 0.0281], ["Pt", "1a", 0, 0, 0], ["C", "2i", 0.1634, 0.3703, 0.6228], ["C", "2i", 0.1745, 0.4854, 0.6777], ["C", "2i", 0.2048, 0.2667, 0.4218], ["C", "2i", 0.2218, 0.3802, 0.4831], ["C", "2i", 0.2379, 0.7412, 0.6571], ["C", "2i", 0.2415, 0.6193, 0.599], ["C", "2i", 0.2635, 0.2792, 0.2864], ["C", "2i", 0.2968, 0.5095, 0.4031], ["C", "2i", 0.2954, 0.8722, 0.5801], ["C", "2i", 0.3069, 0.6325, 0.4595], ["C", "2i", 0.3406, 0.4061, 0.2125], ["C", "2i", 0.3646, 0.8835, 0.4433], ["C", "2i", 0.3723, 0.7653, 0.3836], ["O", "2i", 0.4607, 0.2924, 0.9364], ["Cl", "2i", 0.0093, 0.7443, 0.0186], ["Cl", "2i", 0.1076, 0.9578, 0.1931], ["Cl", "2i", 0.3314, 0.9826, 0.8797]], "relaxed_in": "r²SCAN+rVV10", "starting_structure": "a measured one from the Crystallography Open Database"}, "values": {"electron_mass_mₑ": 3.7, "electron_masses_by_direction_mₑ": {"along b": 1.3, "at 11° from a": 28, "normal to the ab plane": "over 50"}, "electron_density_of_states_mass_mₑ": 6.0, "effective_density_of_conduction_states_at_300_K_per_cm3": 3.7e+20, "conduction_bottom_at": "Γ", "distance_to_the_next_conduction_band_eV": 0.07, "hole_mass_mₑ": 9.4, "hole_masses_by_direction_mₑ": {"at 14° from [1−11]": 5.2, "at 11° from [1−1−1]": 12, "at 20° from [110]": 23}, "hole_density_of_states_mass_mₑ": 9.7, "effective_density_of_valence_states_at_300_K_per_cm3": 7.6e+20, "valence_top_at": "near k = (0.5, −0.17, 0.17)", "distance_to_the_next_valence_band_eV": 0.12}, "ground_state": {"method": "r²SCAN+rVV10", "program": "dft", "energy_above_hull_meV_per_atom": 146, "magnetic_order": "none"}, "notes_on_the_results": {"notes": ["Electrons, whose edge lies at Γ: 1.29 mₑ along b, 27.9 at 11° from a and 550 normal to the ab plane, with a harmonic mean of 3.68. Their density-of-states mass, with all bands and valleys, is 5.97 mₑ. At the edge's own wavevector, the next band lies 0.33 eV higher. Among the states within 0.1 eV of the edge, that vertical distance falls to about 0.07 eV.", "HSE06 puts the valence top near k = (0.5, 0.33, −0.17), so the holes' masses may differ from these."], "on_the_method": {"known_error": "We have no test on crystals of molecules or on bands as narrow as its electrons' and holes', whose masses depend strongly on the functional, and whose real carriers often hop as small polarons."}}, "run_times": {"this_property": ["r²SCAN+rVV10 single point with band energies, 6 runs (61 atoms, 18 k-points): from 10 s (bands at 1 k-point) to 67 s (bands at 320 k-points) on 16 vCPUs (Intel Xeon), summing to 4.1 min.", "BoltzTraP2, band interpolation and Boltzmann transport (61 atoms, 7 bands, 581 irreducible k-points): 7 s on 4 vCPUs (AMD EPYC).", "Together these used 67 vCPU-minutes."]}}